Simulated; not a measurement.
{"formula": "CsSrI3", "space_group": "Cmcm", "property": "Bader charges", "method": {"name": "r²SCAN+rVV10, with Bader's analysis of the density", "program": "our DFT code", "known_error": "In our tests on over 100 crystals, our DFT code's and VASP's mean charges of an element differed by 0.01 e in the median, and by about 0.3 e at most, in perchlorates, where our DFT code's match a calculation with all the electrons."}, "notes": ["A Bader charge is not an oxidation state: in a salt it's usually smaller, and in an alloy it also counts how the atoms share the space.", "Our own script averages the atoms' charges, and gives any maximum of the density on a bond between two like atoms of a non-metal or metalloid to those atoms.", "The values leave out spin–orbit coupling.", "The remaining notes are on the crystal's structure and ground state.", "The gap of a halide in r²SCAN+rVV10 is typically 25 to 35% too narrow, by our tests.", "With spin–orbit coupling a gap in r²SCAN+rVV10 is usually too narrow, so it needn't be nearer the real one than the gap without."], "caution": "The crystal's structure or ground state is in some doubt; see the notes after the results.", "structure": {"cell": {"a": 4.803, "b": 15.603, "c": 12.407}, "sites": [["Cs", "4c", 0, 0.2512, 0.25], ["Sr", "4a", 0, 0, 0], ["I", "4c", 0, 0.9424, 0.25], ["I", "8f", 0, 0.3608, 0.5462]], "relaxed_in": "r²SCAN+rVV10", "starting_structure": "a calculated one from the Materials Project"}, "values": {"mean_charges_e": {"Cs": 0.82, "Sr": 1.55, "I": -0.79}, "mean_basin_volumes_Å3": {"Cs": 40.3, "Sr": 20.5, "I": 57.2}}, "ground_state": {"method": "r²SCAN+rVV10", "program": "our DFT code", "energy_above_hull_meV_per_atom": 0, "magnetic_order": "none"}, "notes_on_the_results": {"notes": ["The remaining notes are on the crystal's structure and ground state.", "Learned potentials relaxed some other structures of this formula and put them higher, and DFT didn't calculate them, so one may still be lower."]}, "run_times": {"this_property": ["Our DFT code, r²SCAN+rVV10 single point with Bader charges (10 atoms, 96 k-points): 60 s on 4 vCPUs (Intel Xeon)."]}}